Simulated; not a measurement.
{"formula": "RbCdMnBr5", "space_group": "C2/c", "property": "orbital make-up of the electronic states", "method": {"name": "r²SCAN+U+rVV10 (U = 1.7 eV on Mn), with Löwdin's projections of the states", "program": "our DFT code", "known_error": "In our tests on eleven compounds of Cr to Ni, VASP's U, which acts on other orbitals than our DFT code's, gave the d states 1 to 9 points more of the valence edge, in one made the lowest empty state another band's, and moved the d states' centre up by up to 0.4 eV and the anion's p down by up to 0.6 in the five where those were compared, while another choice of orbitals often changes a share by 10 to 60% of itself."}, "notes": ["Our DFT code projects the states on free atoms' orbitals, made orthogonal by Löwdin's method, and our own script averages over energy, so counts and shares are approximate.", "A shell's centre is the mean energy of the middle 80% of its filled states, over all its element's atoms, and its marks are the means around their 10% and 90% points. Its count includes its share of the bonds, so a formally empty shell has one too.", "In our tests against measurement (in arXiv:1505.05245 and arXiv:2007.11150), r²SCAN put the d states of Zn and Cd 1.6 to 3.2 eV too high.", "Energies are from the valence-band top, and states are counted down to −12 eV, or −17 for Rb 4p, Cd 4d and Br 4p. A shell may have gaps between its marks, so its centre is a mean and needn't be a level. Weight in a distant band can pull a mark far out, and the centre too.", "The U lowers the filled states of the shell that it acts on and raises the empty ones, so these figures depend on its size.", "The shares of the highest filled and the lowest empty state are means over any states that are degenerate with them. Those within 0.3 eV can differ, since a flatter band nearby can outweigh that state.", "These states are calculated without spin–orbit coupling, which would split Br 4p and Rb 4p.", "The remaining notes are on the crystal's structure and ground state.", "In our tests on five chlorides and bromides, the gap in r²SCAN with a U was up to 1.5 eV too narrow.", "r²SCAN+U+rVV10 can choose the wrong magnetic order, or give one to a crystal that really has none."], "caution": "Some of these results are doubtful; see the notes after them.", "structure": {"cell": {"a": 9.227, "b": 12.519, "c": 9.769, "beta": 111.11}, "sites": [["Rb", "4e", 0, 0.3525, 0.25], ["Cd", "4a", 0, 0, 0], ["Mn", "4e", 0, 0.685, 0.25], ["Br", "4e", 0, 0.0821, 0.25], ["Br", "8f", 0.1205, 0.2025, 0.6079], ["Br", "8f", 0.1871, 0.4278, 0.9516]], "relaxed_in": "r²SCAN+U+rVV10 (U = 1.7 eV on Mn)", "starting_structure": "a calculated one from the Alexandria database"}, "values": {"filled_shells": {"Rb 4p": {"electrons_per_atom": 6.0, "centre_eV": -9.12, "lower_mark_eV": -9.1, "upper_mark_eV": -9.1}, "Cd 4d": {"electrons_per_atom": 10.0, "centre_eV": -7.19, "lower_mark_eV": -7.4, "upper_mark_eV": -7.1}, "Mn 3d": {"electrons_per_atom": 5.2, "centre_eV": -2.78, "lower_mark_eV": -3.6, "upper_mark_eV": -0.6}, "Br 4p": {"electrons_per_atom": 5.7, "centre_eV": -1.41, "lower_mark_eV": -3.2, "upper_mark_eV": -0.4}}, "shares_within_0.3_eV_of_the_valence_band_top_percent": {"Br 4p": 83, "Mn 3d": 14, "Cd 4d": 1, "the rest": 2}, "shares_within_0.3_eV_of_the_conduction_band_bottom_percent": {"Br 4p": 17, "Mn 3d": 6, "the rest": 77}, "shares_of_the_highest_filled_state_percent": {"Br 4p": 81, "Mn 3d": 16, "Cd 4d": 2, "the rest": 1}, "shares_of_the_lowest_empty_state_percent": {"Br 4p": 13, "Mn 3d": 3, "the rest": 84}}, "ground_state": {"method": "r²SCAN+U+rVV10", "program": "our DFT code", "energy_above_hull_meV_per_atom": 60, "magnetic_order": "antiferromagnetic"}, "notes_on_the_results": {"notes": ["The highest energy at which Rb 4p holds most of the states is −9.04 eV, and the next band begins 1.40 eV above that.", "The rest of the states lies in shells that aren't named, such as most elements' outer s, or in no orbital, as between the atoms. At the conduction-band bottom it is so large that the named shells are a poor description. Most metals' empty p shells aren't projected on, so their neighbours' counts and shares take in part of that weight."]}, "run_times": {"this_property": ["Our DFT code, r²SCAN+U+rVV10 single point with density of states (32 atoms, 3×3×3 k-mesh, 210-point k-mesh for the density of states, spin-polarised): 4.9 min on 16 vCPUs (Intel Xeon)."]}}